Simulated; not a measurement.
{"formula": "Rb5KH6", "space_group": "C2/m", "property": "orbital make-up of the electronic states", "method": {"name": "r²SCAN+rVV10, with Löwdin's projections of the states", "program": "our DFT code", "known_error": "In our tests on 61 crystals, our DFT code and VASP agreed within 0.05 eV on a centre and 1 point on a share nine times in ten, but another choice of orbitals often changes a share by 10 to 60% of itself, and typically moves a centre by 0.1 eV, or by 0.3 for an early metal's d and 0.7 for a metal's p."}, "notes": ["Our DFT code projects the states on free atoms' orbitals, made orthogonal by Löwdin's method, and our own script averages over energy, so counts and shares are approximate.", "A shell's centre is the mean energy of the middle 80% of its filled states, over all its element's atoms, and its marks are the means around their 10% and 90% points. Its count includes its share of the bonds, so a formally empty shell has one too.", "Energies are from the valence-band top, and states are counted down to −12 eV, or −17 for Rb 4p and K 3p. A shell may have gaps between its marks, so its centre is a mean and needn't be a level. Weight in a distant band can pull a mark far out, and the centre too.", "The shares of the highest filled and the lowest empty state are means over any states that are degenerate with them. Those within 0.3 eV can differ, since a flatter band nearby can outweigh that state.", "These states are calculated without spin–orbit coupling, which would split Rb 4p.", "The remaining notes are on the crystal's structure and ground state.", "The gap in r²SCAN+rVV10 is typically 20 to 30% too narrow, by our tests."], "caution": "Some of these results are doubtful; see the notes after them.", "values": {"filled_shells": {"Rb 4p": {"electrons_per_atom": 6.0, "centre_eV": -10.46, "lower_mark_eV": -10.7, "upper_mark_eV": -10.3}, "K 3p": {"electrons_per_atom": 6.0, "centre_eV": -13.15, "lower_mark_eV": -13.2, "upper_mark_eV": -13.1}, "H 1s": {"electrons_per_atom": 1.6, "centre_eV": -0.47, "lower_mark_eV": -1.0, "upper_mark_eV": -0.2}}, "shares_within_0.3_eV_of_the_valence_band_top_percent": {"H 1s": 90, "the rest": 10}, "shares_within_0.3_eV_of_the_conduction_band_bottom_percent": {"H 1s": 3, "the rest": 97}, "shares_of_the_highest_filled_state_percent": {"H 1s": 95, "the rest": 5}, "shares_of_the_lowest_empty_state_percent": {"the rest": 100}}, "structure": {"cell": {"a": 7.22, "b": 12.505, "c": 7.216, "beta": 109.48}, "sites": [["Rb", "2a", 0, 0, 0], ["Rb", "4g", 0, 0.3335, 0], ["Rb", "4h", 0, 0.1668, 0.5], ["K", "2d", 0, 0.5, 0.5], ["H", "4i", 0.2571, 0, 0.7442], ["H", "8j", 0.2444, 0.3377, 0.7461]], "relaxed_in": "r²SCAN+rVV10", "starting_structure": "a calculated one from the Alexandria database"}, "ground_state": {"method": "r²SCAN+rVV10", "program": "our DFT code", "energy_above_hull_meV_per_atom": 3, "magnetic_order": "none"}, "notes_on_the_results": {"notes": ["The highest energy at which Rb 4p holds most of the states is −10.22 eV, and the next band begins 8.30 eV above that. The highest energy at which K 3p holds most of the states is −13.12 eV, and the next band begins 2.30 eV above that.", "The rest of the states lies in shells that aren't named, such as most elements' outer s, or in no orbital, as between the atoms. At the conduction-band bottom it is so large that the named shells are a poor description. Most metals' empty p shells aren't projected on, so their neighbours' counts and shares take in part of that weight."]}, "run_times": {"this_property": ["Our DFT code, r²SCAN+rVV10 single point with density of states (12 atoms, 100 k-points, 800-point k-mesh for the density of states): 19 s on 16 vCPUs (AMD EPYC)."]}}